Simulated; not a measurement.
{"formula": "SnSe", "space_group": "I4/m", "property": "band gap", "method": {"name": "HSE06, without phonons or spin–orbit coupling, but for the values that name the coupling", "program": "dft", "known_error": "In our tests on 150 semiconductors to which it gave 1 to 4 eV, HSE06 missed the measured gap by 0.3 eV on average, and was up to about 1 eV too narrow in ionic ones."}, "notes": ["HSE06's band edges were sought on its k-mesh, at points where the ground state's bands lie at or near their edges, and where its own levels pointed to a narrower gap. So a place that symmetry doesn't fix is usually taken from those bands, and is only rough.", "The change that spin–orbit coupling makes to the gap is from HSE06 made self-consistent with it.", "Coordinates of k are in the reciprocal axes of the conventional cell."], "caution": "The crystal's structure or ground state is in some doubt; see the notes after the results.", "values": {"band_gap_eV": 1.3, "gap_type": "indirect", "valence_top_at": "Γ", "conduction_bottom_at": "near k = (0.44, 0.2, 0.38)", "least_direct_gap_eV": 1.71, "least_direct_gap_at": "Γ", "band_gap_with_spin_orbit_eV": 1.29, "least_direct_gap_with_spin_orbit_eV": 1.57}, "measured": ["Measured on SnSe (orthorhombic distorted rocksalt): band gap 0.9 eV.", "Measured on SnSe (orthorhombic distorted rock salt): band gap 0.9 eV (300 K, indirect).", "Measured on SnSe (orthorhombic, Pnma): smallest direct gap 1.2 eV (300 K).", "Measured on SnSe (orthorhombic (GeS-type, Pnma)): smallest direct gap 1.07 eV (single crystal, 20 K, photoreflectance)."], "structure": {"cell": {"a": 11.562, "c": 3.891}, "sites": [["Sn", "8h", 0.1081, 0.2121, 0], ["Se", "8h", 0.134, 0.6586, 0]], "relaxed_in": "r²SCAN+rVV10", "starting_structure": "a calculated one from the Alexandria database"}, "ground_state": {"method": "r²SCAN+rVV10", "program": "dft", "energy_above_hull_meV_per_atom": 121, "band_gap_eV": 1.0, "band_gap_with_spin_orbit_eV": 0.99, "magnetic_order": "none"}, "notes_on_the_results": {"notes": ["The remaining notes are on the crystal's structure and ground state.", "The crystal lies 121 meV per atom above another structure of this formula, one from the Materials Project in space group Pnma."]}, "run_times": {"this_property": ["HSE06 single point with band energies, 2 runs (8 atoms): 9 s (24 k-points, bands at 1 k-point) and 23 s (81 k-points, bands at 7 k-points) on 16 vCPUs (AMD EPYC).", "HSE06+SOC single point with band energies (8 atoms, 24 k-points, bands at 1 k-point): 61 s on 16 vCPUs (Intel Xeon).", "Together these used 25 vCPU-minutes."]}}